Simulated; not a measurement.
{"formula": "Rb6GeCl8", "space_group": "R-3", "property": "relaxed structure and formation energy", "method": {"name": "r²SCAN+rVV10", "program": "dft"}, "notes": ["A learned potential took the relaxation's first steps, and DFT finished it. No distortion of lower symmetry was looked for, except any that an order of spins or orbitals brings, so the crystal may be unstable against one.", "The hull is built from a list of measured and predicted phases of these elements, in the same method. Most of those were relaxed by a learned potential and then loosely by DFT, which in a few left the potential's cell as it was.", "A label such as Cl1 counts that element's sites, in the structure's order.", "The formation energy is relative to bcc Rb, diamond Ge and Cl₂ molecules.", "Our list of phases has no other structure of this formula, so none was compared.", "The gap of a halide in r²SCAN+rVV10 is typically 25 to 35% too narrow, by our tests."], "values": {"formation_energy_eV_per_atom": -2.004, "energy_above_hull_meV_per_atom": 39, "cohesive_energy_eV_per_atom": 3.31, "band_gap_eV": 4.36, "gap_is_direct": false, "least_direct_gap_eV": 4.42, "density_g_per_cm3": 3.01, "volume_Å3_per_atom": 31.97, "magnetic_order": "none", "dimensions_of_bonding": 3, "is_polar": false, "nearest_neighbours_Å": {"Ge–Cl": 2.7, "Rb–Cl": 3.24}, "neighbours": {"Rb": "7 Cl at 3.24 to 3.45 Å", "Ge": "6 Cl at 2.70 Å [GeCl₆ octahedron]", "Cl1": "6 Rb (3 at 3.25 and 3 at 3.29 Å)", "Cl2": "1 Ge at 2.70 Å and 5 Rb at 3.24 to 3.45 Å"}, "shortest_distances_of_other_pairs_Å": {"Rb–Rb": 3.63}, "lowest_mixture_of_other_formulas": [{"formula": "RbCl", "space_group": "Pm-3m", "share_of_atoms": 0.667, "formation_energy_eV_per_atom": -2.282, "structure_is_from": "the Materials Project"}, {"formula": "RbGeCl3", "space_group": "P2_1/m", "share_of_atoms": 0.333, "formation_energy_eV_per_atom": -1.565, "structure_is_from": "the Materials Project"}], "energy_above_that_mixture_meV_per_atom": 39}, "structure": {"cell": {"a": 9.401, "c": 18.798}, "sites": [["Rb", "18f", 0.0182, 0.4065, 0.9187], ["Ge", "3a", 0, 0, 0], ["Cl", "6c", 0, 0, 0.3448], ["Cl", "18f", 0.0087, 0.2409, 0.0817]], "relaxed_in": "r²SCAN+rVV10", "before_relaxation": {"source": "a calculated one from the Alexandria database", "space_group": "R-3", "cell": {"a": 9.674, "c": 19.224}, "sites": [["Rb", "18f", 0.0208, 0.4021, 0.9192], ["Ge", "3a", 0, 0, 0], ["Cl", "6c", 0, 0, 0.3431], ["Cl", "18f", 0.0112, 0.2378, 0.0814]]}}, "notes_on_the_results": {"notes": ["The RbCl in the mixture lies 5 meV per atom below its usual form, which is in space group Fm-3m (COD 9009736).", "No moments survive from a start with parallel spins.", "The band gap is indirect, from the zone-boundary point k = (0, 0, 1.5) to the zone-boundary point k = (0.5, 0, 0.5). The least direct gap lies at the zone-boundary point k = (0.5, 0, 0.5). Here k is in the reciprocal axes of the conventional cell."], "on_the_method": {"known_error": "On compounds with a large volume per atom in our tests, it missed measured formation enthalpies by 0.06 eV per atom and volumes by 1.7% on average. Its competing phases and elements may have used any of our builds. Put on one zero, their energies agreed within 0.13 meV per atom in nine of ten, but about one magnetic run in fifty ended in another state."}}, "run_times": {"relaxation_and_ground_state": ["The learned potential PET-MAD, first guess at the structure, which DFT may not use (15 atoms): 10 s on 4 vCPUs (AMD EPYC).", "r²SCAN+rVV10 single point (15 atoms, 3×3×3 k-mesh, spin-polarised): 27 s on 4 vCPUs (Intel Xeon).", "r²SCAN+rVV10 relaxation, 2 runs (15 atoms): 7 s (3×3×3 k-mesh, 5 steps) and 7 s (80 k-points, 2 steps) on 16 vCPUs (Intel Xeon).", "r²SCAN+rVV10 single point with band energies, 2 runs (15 atoms, 3×3×3 k-mesh): 7 s (bands at 34 k-points) and 8 s (bands at 44 k-points) on 16 vCPUs (Intel Xeon).", "Together these used 10 vCPU-minutes."]}}